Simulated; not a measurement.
{"formula": "LiLa2Pt4Ge3", "space_group": "P-4m2", "property": "relaxed structure and formation energy", "method": {"name": "r²SCAN", "program": "our DFT code", "known_error": "On alloys and other crystals with few anions or none in our tests, it missed measured formation enthalpies by 0.05 eV per atom and volumes by 1.5% on average. Its competing phases and elements may have used any of our builds. Put on one zero, their energies agreed within 0.13 meV per atom in nine of ten, but about one magnetic run in fifty ended in another state."}, "notes": ["A learned potential took the relaxation's first steps, and DFT finished it. No distortion of lower symmetry was looked for, except any that an order of spins or orbitals brings, so the crystal may be unstable against one.", "The values with spin–orbit coupling rest on a further run, with no atom moved. All the others leave it out. In our tests on six compounds, our DFT code and VASP differed by 0.01 eV per atom on average in the coupling's effect on the formation energy.", "The hull is built from a list of measured and predicted phases of these elements, in the same method. Most of those were relaxed by a learned potential and then loosely by DFT, which in a few left the potential's cell as it was.", "In our tests the cohesive energies of 22 transition metals missed by 0.4 eV per atom on average, and a compound carries its elements' errors in proportion.", "The states at the Fermi level are averaged over about 0.1 eV.", "A label such as Pt1 counts that element's sites, in the structure's order.", "Our list of phases has no other structure of this formula, so none was compared."], "values": {"formation_energy_eV_per_atom": -1.026, "energy_above_hull_meV_per_atom": 0, "cohesive_energy_eV_per_atom": 5.41, "band_gap_eV": 0.0, "states_at_fermi_level_per_eV_per_atom": 0.47, "unenhanced_sommerfeld_coefficient_mJ_per_K2_per_mol_of_atoms": 1.1, "density_g_per_cm3": 11.13, "volume_Å3_per_atom": 19.15, "magnetic_order": "none", "formation_energy_with_spin_orbit_eV_per_atom": -1.007, "band_gap_with_spin_orbit_eV": 0.0, "states_at_fermi_level_with_spin_orbit_per_eV_per_atom": 0.49, "dimensions_of_bonding": 3, "is_polar": false, "nearest_neighbours_Å": {"Pt–Ge": 2.46, "Li–Pt": 2.53, "La–Pt": 3.29}, "neighbours": {"Li": "4 Pt at 2.53 Å, 4 Ge at 3.06 Å and 4 La at 3.31 Å", "La": "8 Pt (4 at 3.29 and 4 at 3.38 Å), 6 Ge at 3.31 Å and 2 Li at 3.31 Å [1 more Ge at 3.94 Å]", "Pt1 and Pt2": "4 Ge at 2.54 Å, 4 Pt at 3.06 Å and 4 La at 3.38 Å", "Pt3": "3 Ge (1 at 2.46 and 2 at 2.53 Å), 2 Li at 2.53 Å and 4 La at 3.29 Å", "Ge1": "4 Pt at 2.53 Å, 4 Li at 3.06 Å and 4 La at 3.31 Å [distorted cuboctahedron]", "Ge2": "5 Pt (1 at 2.46 and 4 at 2.54 Å) and 4 La at 3.31 Å [1 more La at 3.94 Å]"}, "lowest_mixture_of_other_formulas": [{"formula": "LaPt2Ge2", "space_group": "P2_1/c", "share_of_atoms": 0.455, "formation_energy_eV_per_atom": -1.045, "structure_is_from": "the Materials Project"}, {"formula": "LaPtGe", "space_group": "I4_1md", "share_of_atoms": 0.273, "formation_energy_eV_per_atom": -1.206, "structure_is_from": "the Materials Project"}, {"formula": "Li3Pt2Ge", "space_group": "I4_1/amd", "share_of_atoms": 0.164, "formation_energy_eV_per_atom": -0.691, "structure_is_from": "Alexandria"}, {"formula": "LiLaPt4", "space_group": "F-43m", "share_of_atoms": 0.109, "formation_energy_eV_per_atom": -0.953, "structure_is_from": "Alexandria"}], "energy_above_that_mixture_meV_per_atom": -6}, "structure": {"cell": {"a": 4.33, "c": 10.213}, "sites": [["Li", "1a", 0, 0, 0], ["La", "2g", 0, 0.5, 0.2456], ["Pt", "1c", 0.5, 0.5, 0.5], ["Pt", "1d", 0, 0, 0.5], ["Pt", "2g", 0, 0.5, 0.872], ["Ge", "1b", 0.5, 0.5, 0], ["Ge", "2g", 0, 0.5, 0.631]], "relaxed_in": "r²SCAN", "before_relaxation": {"source": "a calculated one from the Alexandria database", "space_group": "P-4m2", "cell": {"a": 4.359, "c": 10.256}, "sites": [["Li", "1a", 0, 0, 0], ["La", "2g", 0, 0.5, 0.246], ["Pt", "1c", 0.5, 0.5, 0.5], ["Pt", "1d", 0, 0, 0.5], ["Pt", "2g", 0, 0.5, 0.8722], ["Ge", "1b", 0.5, 0.5, 0], ["Ge", "2g", 0, 0.5, 0.6312]]}}, "notes_on_the_results": {"notes": ["The formation energy is relative to bcc Li, double hcp La, fcc Pt and diamond Ge.", "The relaxed crystal is itself among the listed phases, one from Alexandria.", "No lower state came from starting with parallel or opposed spins."]}, "run_times": {"relaxation_and_ground_state": ["The learned potential PET-MAD, first guess at the structure, which DFT may not use (10 atoms): 8 s on 4 vCPUs (AMD EPYC).", "Our DFT code, r²SCAN single point, 9 runs (10 atoms): from 18 s (192 k-points, light settings) to 49 s (192 k-points, spin-polarised, light settings) on 4 vCPUs (Intel Xeon), summing to 4.9 min.", "Our DFT code, r²SCAN single point, 3 runs (20 atoms, spin-polarised, light settings): from 26 s (98 k-points) to 2.0 min (128 k-points) on 16 vCPUs (Intel Xeon), summing to 3.0 min.", "Our DFT code, r²SCAN relaxation (10 atoms, 196 k-points, 5 steps): 37 s on 4 vCPUs (Intel Xeon).", "Our DFT code, r²SCAN single point with band energies (10 atoms, 256 k-points, bands at 126 k-points): 17 s on 16 vCPUs (Intel Xeon).", "Our DFT code, r²SCAN single point with density of states (10 atoms, 147 k-points, 1,176-point k-mesh for the density of states): 30 s on 16 vCPUs (Intel Xeon).", "Our DFT code, r²SCAN+SOC single point with density of states (10 atoms, 147 k-points, 1,176-point k-mesh for the density of states): 48 s on 16 vCPUs (Intel Xeon).", "Together these used 95 vCPU-minutes."]}}